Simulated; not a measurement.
{"formula": "Ba5Nb4O15", "space_group": "P-3m1", "property": "each d shell's own U and V, and the gap and moments with them", "method": {"name": "linear response for U and V in r²SCAN, starting from the crystal as relaxed in r²SCAN", "program": "dft", "settings": {"element": "Nb"}, "run_in": "r²SCAN+U+V", "as_run": ["The DFT code calculated U and V by linear response in r²SCAN, without spin and with no atom moved, and repeated that until they were self-consistent."], "by_quantity": ["band gap: r²SCAN with its own U and V"], "in_general": "U, the repulsion within a d shell, and V, that with the ligands' p shells, come from their occupations' response to shifted levels, self-consistently in r²SCAN, on the ground state's structure and magnetic order. A U belongs to its functional and orbitals, here the 2+ ions'. Gaps missed measured ones by 0.4 eV on average in chlorides, bromides and chalcogenides, and 1 in oxides. MnF₂'s is over 3 eV too narrow. The DFT code calculates the states, their responses and each U and V. Our own scripts take means, gaps and orbitals' shares from its outputs, and the middle of any V that it gives only as a range.", "caveats": ["U and V are calculated, but the orbitals on which they act were chosen here partly for giving gaps nearer to some measured ones, perhaps including this crystal's."]}, "notes": ["The DFT code calculated U and V by linear response in r²SCAN, without spin and with no atom moved, and repeated that until they were self-consistent."], "values": {"mean_U_by_linear_response_in_r²SCAN_in_eV": 4.1, "mean_V_to_the_ligands_by_linear_response_in_r²SCAN_in_eV": 1.35, "band_gap_by_r²SCAN+U+V_in_eV": 4.23, "band_gap_by_r²SCAN+U_with_its_own_U_and_no_V_in_eV": 3.61, "largest_moment_of_an_atom_by_r²SCAN+U+V_in_μB": 0}, "structure": {"cell": {"a": 5.811, "c": 11.821}, "sites": [["Ba", "1a", 0, 0, 0], ["Ba", "2d", "1/3", "2/3", 0.2083], ["Ba", "2d", "1/3", "2/3", 0.5708], ["Nb", "2c", 0, 0, 0.317], ["Nb", "2d", "1/3", "2/3", 0.8948], ["O", "3e", 0.5, 0, 0], ["O", "6i", 0.1634, 0.8366, 0.3871], ["O", "6i", 0.1696, 0.8304, 0.8082]], "relaxed_in": "r²SCAN", "starting_structure": "a measured one from the Crystallography Open Database"}, "notes_on_the_results": {"notes": ["U: Nb1 3.88 and Nb2 4.31 eV. V: Nb–O 1.59 eV at 1.84 Å and 0.99 eV at 2.26 Å, with 1.32 to 1.49 eV at lengths between.", "Raising the d levels of one Nb atom drives electrons out of its shell at 0.360 per eV with the potential held, and at 0.158 once the other electrons have responded, on average over the Nb atoms. U is roughly the difference of those two rates' reciprocals.", "Occupations of the natural d orbitals, out of 1: Nb1, 2.88 electrons, 0.34 × 2, 0.26 × 2, 0.24 of each spin; Nb2, 2.74 electrons, 0.33 × 2, 0.24 × 3 of each spin.", "Band gap: U and V give 4.23 eV, the same U alone gives 3.61 eV, and plain r²SCAN gives 3.21 eV.", "Within 0.3 eV of the k-mesh's band edges, the valence band is 98% O p, and the conduction band 76% Nb d and 16% O p. Here d is counted on the 2+ ions' orbitals."]}, "run_times": {"this_calculation": ["r²SCAN+U+V self-consistent Hubbard parameters by DFPT with ground states and bands (24 atoms, 2×2×2 k-mesh, 9-point q-mesh): 15 min on 16 vCPUs (Intel Xeon)."]}}